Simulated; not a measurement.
{"property": "capture of carriers at a defect's level", "host": "monoclinic HfO₂", "formula": "HfO2", "space_group": "P2_1/c", "defect": "As on a site of Hf", "symbol": "As_Hf", "level": "(-4/-5)", "series": ["Capture at the levels of As_Hf in monoclinic HfO₂", "Capture at the (-4/-5) level of As_Hf in monoclinic HfO₂, alone and with a neighbouring defect", "Capture at the (-4/-5) level of defects on a site of Hf in monoclinic HfO₂", "Capture at the (-4/-5) level of As on a cation's site, in several hosts"], "method": "Every value is calculated by DFT, and not measured, in our plane-wave PAW DFT code. Each is under its method's name: the screened hybrid HSE06; DD-r²SCAN, which is r²SCAN with a share of 1/ε∞ = 0.22 of unscreened exact exchange; the middle-range hybrid HISS; or plain r²SCAN, whose gap is too narrow. The cell has 144 sites, on r²SCAN's lattice, with one mean-value k-point and smooth cutoffs centred on 510 eV (HSE06 and HISS) and 540 eV (DD-r²SCAN and r²SCAN). Each charge's start came from a search of many sites, shapes and spins in r²SCAN and HSE06. HSE06 relaxed those starts. To find two states that a downhill path joins, one charge's structure is then given the other charge and relaxed. Each method relaxed both states at those spins, and followed each along the line through the minima, with closed shells kept unpolarised. Lower electronic states were searched for at both minima's structures, and not at the other points. The points take a looser SCF tolerance than the default, which moved a test's energy by under 0.2 meV. Where the carrier leaves its orbital on the defect, the difference of the two curves is extended as a straight line. Levels have Kumagai and Oba's correction (Phys. Rev. B 89, 195205), and count from that method's own band edges. The ions beyond the cell are added, as a second vibration that a point charge displaces, to the relaxation energies, Huang–Rhys factors, light, barriers and cross-sections. Cross-sections follow Alkauskas, Yan and Van de Walle (Phys. Rev. B 90, 075202), on each method's anharmonic curves. All take HSE06's electron–phonon coupling with the bands within 26 meV of the edge, uncorrected for the cell's charge, and a point charge's Sommerfeld factor at HSE06's harmonic mean mass. That analysis is by our own code. There is no spin–orbit coupling, dispersion term, vibrational entropy or narrowing of the gap by vibrations.", "lab_check": {"result": "This kind missed most of the marks that were set before it was compared with measurements. Only its levels passed. The figures are HSE06's, mostly for Si, Ge and GaN, and no gate oxide or silicon nitride was checked.", "levels": "Passed in HSE06 and DD-r²SCAN, and missed in the other two. 55 of 57 were found, and missed by 0.13 eV on average (10% of the gap), and by up to 0.67. DD-r²SCAN's missed by 0.13, HISS's by 0.18 and r²SCAN's by 0.28. Differences within a host missed by 0.14 eV, which is 90% of their mean size, though those over 0.2 eV had the right sign in 93% of pairs. The only three in oxides (Ga₂O₃ and ZnO) were all about 0.4 eV too shallow (34 to 71% of their depth). HSE06's gaps of GaN and AlN are 8% too narrow, and the other hybrids' 5 to 16% too wide. Oxides' gaps may be further off.", "relaxation_energies": "Missed. 20 were too large by 0.17 eV on average (53% of the measured mean), as an offset and not a factor, and the other hybrids' were larger still. In GaN about 0.07 eV of that comes from how the measured ones are defined. Changes within a host were good to 28%, and those over 0.1 eV had the right sign in 96% of pairs. Ten phonon energies were 37% too low, largely as they leave out the ions beyond the cell.", "light": "Missed. All 16 energies were too low, by 0.45 eV on average (17%; DD-r²SCAN's missed by 12% and HISS's by 11%) and by up to 1.3 in ZnO, though changes over 0.2 eV within a host all had the right sign. Ten widths in GaN were within 11% on average, but their order was unreliable.", "cross_sections": "Missed badly. 30 of 44 got a value. The 16 that release under three times their relaxation energy were off by a median factor of 10, and by up to 10⁵. The other 14 were off by a median factor of about 6,000, and by up to 10¹⁰ or more, nearly all too low, as were all 7 at attractive centres.", "barriers": "Missed. The cross-sections' own had a value for only 11, which missed by 0.02 eV on average, or as much as their size. Of the 16 classical barriers on the curves, 8 were under 0.1 eV, and the rest were 0.12 to 2.3 eV. So a high barrier or a small cross-section here doesn't show that the real capture is slow."}, "known_error": "A random sample, of 69 levels of 25 defects, was repeated in HSE06 in a cell about twice as large, at one k-point. In gaps over 2 eV the levels moved by 0.3% of the gap on average, the relaxation energies by 1.5% of their mean and the barriers by 5% of theirs. In narrower gaps those were 1.3%, 7% and 27%, the last mostly in a few cases. Cross-sections typically moved under twofold, but at worst by over 10⁵ (in Ge). By the later, fuller set of those repeats, about one in nine distances between the minima, and one in seven Huang–Rhys factors, moved by 10% or more. Searching 26 crossings in all coordinates changed their barriers by about 20% of their mean, and lowered 5 by over 0.1 eV. In a small cell, VASP's HSE06 repeated 172 sums of the two relaxation energies to 0.3% of their mean in the wider gaps, and to 0.5% in the narrower. In one more it ended in another electronic state, and was 55% higher. A barrier that rests on an extended curve is rough. Searching 47 defects again, with three times the random moves, found a state that was over 0.1 eV lower at 5 of their 154 stable charges (3%), all in oxides.", "definitions": "Q is the mass-weighted distance along the straight line from the higher charge's minimum (x = 0) to the lower's (x = 1). A charge's relaxation energy is its energy at the other's structure above its own minimum. Its phonon energy is from the cell's curvature along Q about that minimum, and its Huang–Rhys factor counts the phonons in its relaxation. A barrier on the curves is the least classical energy at which the two states meet, with the carrier at its band's edge. Tunnelling or a crossing off the line can make a real activation energy far lower, and a repulsive centre's field adds to it. Marcus's is (released − λ)²/4λ, for the mean relaxation energy λ, where the two are within twofold. A capture is inverted if it releases more than the final charge's relaxation energy. Light's energies are vertical ones, between the level and that band's edge. They're given where they lie in the gap and both charges keep the carrier on the defect, and don't show that it glows. A width is at half height, for a Gaussian. It takes one vibration along the line for all those in the cell, and so is narrower than they would give wherever soft and stiff ones both take part. A cross-section is for direct capture by many phonons alone, into one final structure, and is the coefficient over √(3kT/m), with the density-of-states mass. It leaves out capture through excited or hydrogen-like states, other vibrations, Auger capture and light, so a real one can be far larger. The carrier is taken to be in its band, though many oxides trap holes by themselves. A host's atom between the sites, with an empty site beside it, has sometimes just swung aside by about 1 Å, with its bonds whole. A small v is a vacancy.", "notes_with_values_in_HSE06_unless_they_name_another_method": ["In this host HSE06 traps a hole with no defect, about 0.11 eV from its band's edge. So a defect binds one only by as much as its level is deeper than that.", "Some of these results are doubtful; see the notes after them."], "band_gap_eV": {"HSE06": 5.72, "DD-r²SCAN": 6.58, "HISS": 6.58, "r²SCAN": 4.59}, "level_above_valence_band_eV": {"HSE06": 4.6, "DD-r²SCAN": 5.11, "HISS": 5.28, "r²SCAN": 3.83}, "distance_between_the_minima_u½Å": {"HSE06": 3.29, "DD-r²SCAN": 3.44, "HISS": 3.84, "r²SCAN": 3.21}, "longest_move_of_an_atom_Å": {"HSE06": 0.18, "DD-r²SCAN": 0.19, "HISS": 0.22, "r²SCAN": 0.18}, "part_of_each_relaxation_energy_from_ions_beyond_the_cell_eV": 0.28, "states": [{"charge": -4, "net_spin_μB": 1, "structure_in_HSE06": "One O lies between the sites, with 3 Hf at 1.96 to 2.82 Å, 1 As at 2.09 Å and 2 O at 2.38 to 2.54 Å. One As lies between the sites, with 2 O at 1.97 to 2.09 Å and 1 Hf at 2.60 Å. A 7-fold site of Hf is empty, 2.62 Å from the O and 1.42 Å from the As. A 3-fold site of O is empty, 1.06 Å from the O and 1.11 Å from the As. The two empty sites are 2.05 Å apart. Those two atoms are 2.09 Å apart.", "relaxation_energy_eV": {"HSE06": 0.87, "DD-r²SCAN": 0.89, "HISS": 0.93, "r²SCAN": 0.82}, "phonon_energy_meV": {"HSE06": 21, "DD-r²SCAN": 21, "HISS": 19, "r²SCAN": 21}, "Huang_Rhys_factor": {"HSE06": 31.0, "DD-r²SCAN": 33.0, "HISS": 37.0, "r²SCAN": 29.0}}, {"charge": -5, "net_spin_μB": 0, "structure_in_HSE06": "One O lies between the sites, with 3 Hf at 1.98 to 2.59 Å, 1 As at 2.19 Å and 2 O at 2.35 to 2.52 Å. One As lies between the sites, with 2 O at 2.02 to 2.19 Å and 2 Hf at 2.54 to 2.79 Å. A 7-fold site of Hf is empty, 2.71 Å from the O and 1.38 Å from the As. A 3-fold site of O is empty, 1.21 Å from the O and 1.09 Å from the As. The two empty sites are 2.05 Å apart. Those two atoms are 2.19 Å apart.", "relaxation_energy_eV": {"HSE06": 0.86, "DD-r²SCAN": 0.89, "HISS": 0.92, "r²SCAN": 0.81}, "phonon_energy_meV": {"HSE06": 21, "DD-r²SCAN": 21, "HISS": 20, "r²SCAN": 21}, "Huang_Rhys_factor": {"HSE06": 30.0, "DD-r²SCAN": 32.0, "HISS": 36.0, "r²SCAN": 28.0}}], "electron_capture": {"reaction": "As_Hf(-4) + e⁻ → As_Hf(-5)", "centre": "repulsive", "energy_released_eV": {"HSE06": 1.12, "DD-r²SCAN": 1.47, "HISS": 1.3, "r²SCAN": 0.76}, "barrier_on_the_curves_eV": {"HSE06": 0.02, "HISS": 0.04, "r²SCAN": 0.0}, "Marcus's_barrier_eV": {"HSE06": 0.02, "DD-r²SCAN": 0.1, "HISS": 0.04, "r²SCAN": 0.0}, "emitted_light_eV": {"HSE06": 0.26, "DD-r²SCAN": 0.58, "HISS": 0.38}, "its_width_at_0_K_eV": {"DD-r²SCAN": 0.44}, "absorbed_light_that_frees_the_carrier_eV": {"HSE06": 1.99, "DD-r²SCAN": 2.37, "HISS": 2.23, "r²SCAN": 1.58}, "doubts_on_the_cross_section": "A point charge overstates the repulsion of so heavy or weakly screened a carrier.", "direct_multiphonon_cross_section_at_300_K_cm²": {"HSE06": 1.4e-22, "DD-r²SCAN": 2.1e-23, "HISS": 1.1e-22, "r²SCAN": 2.1e-22}, "its_range_among_the_hybrids_in_decades": 0.8, "in_HSE06": {"coupling_eV_per_u½Å": 0.0064, "coupling_taken_at": "As_Hf(-5)", "Sommerfeld_factor_at_300_K": 1.7e-07, "coefficient_at_300_K_cm³_per_s": 1.3e-15, "cross_section_cm²": {"150 K": 1.2e-24, "450 K": 1.3e-21}, "its_activation_energy_near_300_K_eV": 0.16}}, "hole_capture": {"reaction": "As_Hf(-5) + h⁺ → As_Hf(-4)", "centre": "attractive", "energy_released_eV": {"HSE06": 4.6, "DD-r²SCAN": 5.11, "HISS": 5.28, "r²SCAN": 3.83}, "barrier_rests_on_an_extended_curve_in": "HSE06, DD-r²SCAN, HISS and r²SCAN", "barrier_on_the_curves_eV": {"HSE06": "over 2.5", "DD-r²SCAN": "over 2.5", "HISS": "over 2.5", "r²SCAN": "over 2.5"}, "Marcus's_barrier_eV": {"HSE06": "over 2.5", "DD-r²SCAN": "over 2.5", "HISS": "over 2.5", "r²SCAN": "over 2.5"}, "emitted_light_eV": {"HSE06": 3.73, "DD-r²SCAN": 4.21, "HISS": 4.35, "r²SCAN": 3.0}, "its_width_at_0_K_eV": {"HSE06": 0.45, "DD-r²SCAN": 0.45, "HISS": 0.44, "r²SCAN": 0.44}, "absorbed_light_that_frees_the_carrier_eV": {"HSE06": 5.46, "DD-r²SCAN": 6.0, "HISS": 6.2}, "doubts_on_the_cross_section": "In HSE06 the capture releases over three times its relaxation energy, where one vibration gives far too little, and other routes usually take over. An attractive centre often captures much faster through its hydrogen-like states.", "direct_multiphonon_cross_section_at_300_K_cm²": {"HSE06": "under 1e-24", "DD-r²SCAN": "under 1e-24", "HISS": "under 1e-24", "r²SCAN": "under 1e-24"}, "in_HSE06": {"coupling_eV_per_u½Å": 0.0099, "coupling_taken_at": "As_Hf(-4)", "Sommerfeld_factor_at_300_K": 75.0}}, "agreement_between_methods": {"the_level_lies": {"in the gap's upper half": "HSE06, DD-r²SCAN, HISS and r²SCAN"}, "the_lower_barrier_on_the_curves_is": {"the electron's": "HSE06, DD-r²SCAN, HISS and r²SCAN"}, "the_electron's_capture_is": {"inverted": "HSE06, DD-r²SCAN and HISS", "not inverted": "r²SCAN"}, "the_hole's_capture_is": {"inverted": "HSE06, DD-r²SCAN, HISS and r²SCAN"}, "range_of_λ_among_the_hybrids_as_percent_of_its_mean": 6}, "atoms_in_HSE06": {"orbital_that_takes_the_carrier": "By Löwdin's projections at x = 0.5 and one k-point, which can make like atoms differ, it has 59% on As1 (mostly p), 8% on Hf2 (mostly d) and 6% on Hf1 (mostly d), and 2% on the half of the atoms that is furthest from the defect.", "bonds_and_near_distances_that_change_most_Å_from_-4_to_-5": ["Hf3–O1 2.822 → 2.589", "Hf2–O12 2.472 → 2.615", "Hf1–As1 2.891 → 2.790", "O1–As1 2.091 → 2.187", "Hf2–O13 2.275 → 2.356", "Hf2–O11 2.436 → 2.362"], "columns": "atom | place at x = 0, in Å from the defect's middle | move to x = 1, in Å | moments at x = 0 and 1, in μB | Bader charges likewise", "nearest_atoms": ["O1 | 0.37 -1.17 0.59 | -0.04 -0.11 0.11 | 0.04 0.00 | -1.29 -1.30", "As1 | 0.21 0.61 -0.50 | -0.06 -0.09 -0.04 | 0.57 0.00 | 0.23 -0.19", "Hf1 | 1.72 -1.85 -0.66 | -0.03 0.05 0.02 | 0.04 0.00 | 2.66 2.58", "O2 | 0.04 2.52 -0.92 | 0.04 -0.02 -0.01 | 0.04 0.00 | -1.32 -1.32", "Hf2 | 1.04 0.36 1.96 | 0.03 0.01 -0.12 | 0.07 0.00 | 2.59 2.52", "O3 | -1.86 -0.81 -1.75 | -0.09 -0.07 -0.06 | 0.05 0.00 | -1.36 -1.36", "O4 | 0.07 -1.11 2.95 | -0.01 0.12 0.06 | 0.00 0.00 | -1.33 -1.33", "O5 | -2.90 2.06 0.96 | -0.03 0.01 0.00 | 0.00 0.00 | -1.37 -1.37", "O6 | -2.38 1.97 -1.96 | -0.02 0.00 0.00 | 0.01 0.00 | -1.37 -1.38", "O7 | -2.41 -0.88 1.10 | -0.02 0.00 -0.01 | 0.00 0.00 | -1.34 -1.35", "O8 | 2.90 -0.71 0.99 | 0.03 -0.02 0.03 | 0.01 0.00 | -1.43 -1.44", "O9 | 0.08 -3.07 -1.07 | -0.01 0.01 0.00 | 0.00 0.00 | -1.36 -1.36", "O10 | -0.58 1.36 2.28 | 0.07 0.11 -0.12 | 0.00 0.00 | -1.31 -1.30", "Hf3 | -1.54 -2.19 2.40 | 0.09 0.05 -0.04 | 0.00 0.00 | 2.76 2.76", "O11 | 2.41 2.01 0.80 | 0.02 0.02 0.04 | 0.04 0.00 | -1.42 -1.42", "O12 | 2.46 -0.71 3.67 | 0.04 -0.03 0.04 | 0.00 0.00 | -1.41 -1.41", "O13 | 1.96 1.83 3.43 | 0.02 0.00 0.02 | 0.00 0.00 | -1.42 -1.42"]}, "curves_in_HSE06": {"columns": "x | Q in u½Å | the cell's energy in eV above its own minimum, of As_Hf(-4) | of As_Hf(-5). Brackets mark a point that the curve leaves out, as one charge's electrons are changing their state there or before it, and a dash one that wasn't obtained.", "points": ["-2.06 | -6.77 | 2.602 | (4.753)", "-1.52 | -4.99 | 1.403 | (3.423)", "-1.00 | -3.29 | 0.604 | 2.236", "-0.49 | -1.60 | 0.142 | 1.260", "0.00 | 0.00 | 0.000 | 0.578", "0.25 | 0.82 | 0.037 | 0.328", "0.50 | 1.65 | 0.147 | 0.147", "0.75 | 2.47 | 0.331 | 0.037", "1.00 | 3.29 | 0.587 | 0.000", "1.49 | 4.90 | (1.243) | 0.144", "1.99 | 6.56 | – | 0.608", "2.49 | 8.21 | – | 1.411", "3.00 | 9.89 | – | 2.616"]}, "host_crystal": {"primitive_cell_Å": ["5.1136 0.0000 -0.0068", "0.0000 5.1816 0.0000", "-0.8647 0.0000 5.2237"], "supercell_matrix": [[-1, 2, -1], [1, 2, 1], [2, -1, -1]], "nearest_image_Å": 12.4, "means_over_directions_in_r²SCAN": {"optical_permittivity": 4.55, "static_permittivity": 17.6, "mean_longitudinal_optical_phonon_meV": 83}, "masses_of_one_band_and_valley_in_HSE06": {"electron": {"density_of_states": 1.6, "harmonic_mean": 1.3}, "hole": {"density_of_states": 3.1, "harmonic_mean": 2.7}}}, "notes_on_the_results": {"notes_with_values_in_HSE06_unless_they_name_another_method": ["In As_Hf(-4), As has left its site.", "As_Hf(-4) is never the lowest charge (a negative U), by at least 0.66 eV: -1 and -5 are equal at 5.26 eV from the valence band's edge.", "In As_Hf(-5), As has left its site.", "In HISS the charge correction of As_Hf(-5) is large or fits poorly, so the level is less sure."]}, "run_times": ["HSE06 relaxation and search for lower electronic states in our DFT code, 3 runs (144 atoms): 33 to 45 s each on one H200.", "HSE06 in our DFT code: both charges' relaxations, the points of both curves, and the searches for lower electronic states (144 atoms): 224 s on one H200.", "HSE06 relaxation of the perfect supercell, and band edges in the primitive cell, in our DFT code (144 atoms): 19 s on one H200.", "HSE06 electron–phonon couplings with the band edges in our DFT code (144 atoms): 168 s on one H200.", "DD-r²SCAN in our DFT code: both charges' relaxations, the points of both curves, and the searches for lower electronic states (144 atoms): 343 s on one H200.", "DD-r²SCAN relaxation of the perfect supercell, and band edges in the primitive cell, in our DFT code (144 atoms): 17 s on one H200.", "HISS in our DFT code: both charges' relaxations, the points of both curves, and the searches for lower electronic states (144 atoms): 356 s on one H200.", "HISS relaxation of the perfect supercell, and band edges in the primitive cell, in our DFT code (144 atoms): 49 s on one H200.", "r²SCAN in our DFT code: both charges' relaxations, the points of both curves, and the searches for lower electronic states (144 atoms): 1,077 s on 32 vCPUs (AMD EPYC).", "r²SCAN relaxation of the perfect supercell, and band edges in the primitive cell, in our DFT code (144 atoms): 20 s on 32 vCPUs (AMD EPYC)."]}